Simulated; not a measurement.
{"formula": "NiF2", "space_group": "P4_2/mnm", "property": "relaxed structure and ground state", "method": {"name": "B3LYP", "program": "dft", "in_general": "The crystal is relaxed with density functional theory in a plane-wave PAW code, using B3LYP, a hybrid functional that was fitted to molecules, with a fifth of exact exchange, with spin. DFT starts from a learned potential's guess (PET-MAD or PET-OMat) where that lies near the starting structure, and from the starting structure too where the guess goes far. A few collinear magnetic orders are tried wherever a moment survives, and the relaxation keeps the starting symmetry unless such an order lowers it. All this is at 0 K, for perfectly ordered crystals, without zero-point energy, spin–orbit coupling, a Hubbard U or long-range dispersion forces. Here r²SCAN relaxes each crystal first and searches its magnetic orders. B3LYP then relaxes it again on a coarser k-mesh, and its energy is corrected to the usual mesh by the change that r²SCAN shows between the two. In HSE06, where we tested it, that leaves an error of about 2 meV per atom in an insulator, and up to 20 in a metal. Where both functionals give a crystal no moments and a gap of over 0.15 eV, and r²SCAN shows that the coarser mesh displaces its structure, that is corrected in the same way.", "caveats": ["Elemental Ni's magnetic order and energy are in doubt, since its d orbitals have several states. In our tests in HSE06, a ferromagnet of lower symmetry lay 0.05 eV per atom below the cubic one that was compared."]}, "notes": ["Elemental Ni's magnetic order and energy are in doubt, since its d orbitals have several states. In our tests in HSE06, a ferromagnet of lower symmetry lay 0.05 eV per atom below the cubic one that was compared."], "structure": {"cell": {"a": 4.71, "c": 3.103}, "sites": [["Ni", "2a", 0, 0, 0], ["F", "4f", 0.3037, 0.3037, 0]], "relaxed_in": "B3LYP", "starting_structure": "a measured one from the Crystallography Open Database", "before_relaxation": {"space_group": "P4_2/mnm", "cell": {"a": 4.65, "c": 3.084}, "sites": [["Ni", "2a", 0, 0, 0], ["F", "4f", 0.3036, 0.3036, 0]]}}, "values": {"volume_Å3_per_atom": 11.48, "density_g_per_cm3": 4.66, "formation_energy_eV_per_atom": -2.505, "band_gap_eV": 5.64, "least_direct_gap_eV": 5.64, "magnetic_order": "antiferromagnetic", "net_spin_moment_μB_per_formula_unit": 0.0, "largest_atomic_spin_moment_μB": 1.74}, "measured": ["Measured at an unlisted temperature: a = 4.650 Å and c = 3.084 Å (Costa et al., Acta Crystallographica B, 1993; COD 2100985). The relaxed volume is 3.2% larger. In the measured cell, the relaxed fractional coordinates put every atom within 0.01 Å of its measured place."], "notes_on_the_results": {"notes": ["Relaxed NiF₂: space group P4_2/mnm, 6 atoms in the primitive cell, 11.48 Å³ per atom, 4.66 g/cm³", "Neighbours: Ni has 6 F (2 at 2.02 and 4 at 2.03 Å) [NiF₆ octahedron, angles 80 to 100°]. F has 3 Ni (1 at 2.02 and 2 at 2.03 Å). The shortest Ni–Ni distance is 3.10 Å.", "Formation energy: −2.505 eV per atom, from ferromagnetic fcc Ni (space group Fm-3m) and F₂ molecules.", "Magnetism: antiferromagnetic, with no net moment. Spins are parallel out to 3.10 Å, and opposed in all of the Ni–Ni pairs at 3.67 Å and in none at 4.71 Å. The spins form alternating (100) layers, 2.4 Å apart. The moments within atomic spheres, whose radii are about 0.4 of each atom's shortest bond and so grow with it, are Ni ±1.74, F ±0.03 μB. r²SCAN searched the magnetic orders from ten collinear starts, and its best with opposed spins was then relaxed in B3LYP, as were parallel spins. In B3LYP it lies 22 meV per Ni below them. In r²SCAN itself, the best order with opposed spins lies 32 meV per Ni below parallel spins.", "r²SCAN had relaxed the crystal to 11.03 Å³ per atom.", "Band gap (B3LYP): 5.64 eV, direct, at M. On this structure r²SCAN's gap is 3.00 eV, from Γ to M, and its least direct gap is 3.05 eV."]}, "run_times": {"this_calculation": ["r²SCAN single point, 20 runs: from 3 s (6 atoms, 90 k-points, light settings) to 20 s (6 atoms, 512 k-points, spin-polarised) on 4 vCPUs, summing to 3.0 min.", "r²SCAN relaxation (6 atoms, 128 k-points, spin-polarised, 5 steps): 13 s on 4 vCPUs (AMD EPYC).", "r²SCAN relaxation (6 atoms, 512 k-points, spin-polarised, 4 steps): 17 s on 16 vCPUs (AMD EPYC).", "B3LYP single point, 4 runs (6 atoms, 54 k-points, spin-polarised): 13 to 29 s each on 16 vCPUs, summing to 77 s.", "PBEsol+U single point, 2 runs (6 atoms, 54 k-points, spin-polarised): 2 to 3 s each on 4 vCPUs.", "B3LYP relaxation, 2 runs (6 atoms, 54 k-points, spin-polarised, 5 steps): 33 to 88 s each on 16 vCPUs.", "r²SCAN single point with band energies, 2 runs (6 atoms, 512 k-points, spin-polarised): 19 s (bands at 24 k-points) and 24 s (bands at 166 k-points) on 4 vCPUs (Intel Xeon).", "B3LYP single point with band energies (6 atoms, 64 k-points, bands at 3 k-points, spin-polarised): 31 s on 16 vCPUs (Intel Xeon).", "Together these used 82 vCPU-minutes."]}}